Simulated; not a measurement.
{"formula": "Zr3FeAu", "space_group": "Fmmm", "property": "altermagnetism and spin splitting", "method": {"name": "r²SCAN", "program": "dft", "known_error": "Its classing of a given order agreed with a second analysis for all 137 antiferromagnets in our tests, so it is as sure as the calculated order and structure."}, "notes": ["The values leave out spin–orbit coupling.", "The remaining notes are on the crystal's structure and ground state.", "r²SCAN puts the magnetic metals Cr, Fe and Co too low in energy beside many of their compounds, so one that has been made can seem unstable, most of all where that element is among its competing phases."], "caution": "The crystal's structure or ground state is in some doubt; see the notes after the results.", "values": {"is_altermagnet": false, "largest_spin_moment_within_a_sphere_μB": 0.42}, "structure": {"cell": {"a": 5.778, "b": 9.156, "c": 14.964}, "sites": [["Zr", "8i", 0, 0, 0.1947], ["Zr", "16m", 0, 0.1744, 0.3807], ["Fe", "8f", 0.25, 0.25, 0.25], ["Au", "8g", 0.2247, 0, 0]], "relaxed_in": "r²SCAN", "starting_structure": "a calculated one from the Alexandria database"}, "ground_state": {"method": "r²SCAN", "program": "dft", "energy_above_hull_meV_per_atom": 162, "magnetic_order": "antiferromagnetic", "kind_of_order_is_decided_in_this_method": false}, "notes_on_the_results": {"notes": ["In the calculated order, spins are opposed in all of the Fe–Fe pairs at 2.89 Å. The real crystal's pattern can be another.", "It isn't an altermagnet, since a translation takes one spin's atoms to the other's, which makes the two spins' bands the same at every k-point. None of the orders that were searched is one.", "The remaining notes are on the crystal's structure and ground state.", "The magnetic order is undecided, since the lowest states are too close to rank with confidence. DFT often gives a metal weak moments that the real one lacks, so this one's may not be real."]}}